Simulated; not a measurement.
{"formula": "Gd4VO4Se4", "space_group": "C2/m", "property": "Mössbauer parameters", "of": {"nucleus": "155Gd"}, "method": {"name": "r²SCAN", "program": "dft", "known_error": "In our tests its isomer shifts missed 17 measured ones by 0.02 mm/s on average, of a range of 0.7."}, "notes": ["The parameters are for atoms at rest. Velocities are for the γ ray of 86.5 keV. The coupling is eQVzz, for the ground level's tabulated quadrupole moment Q of +1270 mb (Stone, IAEA, INDC(NDS)-0833, 2021). A site's number counts its element's sites in the structure's order.", "The isomer shift is against a source in SmPd₃, from the density at the nucleus by a straight line that is fitted to the measured shifts of 17 sites. Thirteen of those sites are in closely related silicides, and none is in an oxide. In our tests on three metals, Vzz was 0.4 to 1.6 times the measured one.", "Spin–orbit coupling is left out, which can move the gradients at and beside Gd. In our tests it moved some heavy elements' by next to nothing, and Bi's in Bi₂Se₃ by over half.", "The gradients are those of the magnetic state, whose order, uneven filling of the orbitals or slight distortion can give a site a gradient or an asymmetry that the structure's symmetry forbids.", "Where the asymmetry is near 1, the signs and Vzz's axis say little.", "The remaining notes are on the crystal's structure and ground state.", "r²SCAN can choose the wrong magnetic order, or give one to a crystal that really has none."], "caution": "The crystal's structure or ground state is in some doubt; see the notes after the results.", "values": {"sites": {"Gd1": {"isomer_shift_mm_per_s": 0.54, "quadrupole_coupling_mm_per_s": -4.5, "Vzz_1e21_V_per_m2": -10.2, "asymmetry": 0.94, "Vzz_axis": "along b"}, "Gd2": {"isomer_shift_mm_per_s": 0.55, "quadrupole_coupling_mm_per_s": 6.5, "Vzz_1e21_V_per_m2": 14.8, "asymmetry": 0.3, "Vzz_axis": "at 82° to its shortest bond (to O)"}}, "mean_isomer_shift_mm_per_s": 0.54}, "structure": {"cell": {"a": 15.911, "b": 3.774, "c": 9.574, "beta": 118.22}, "sites": [["Gd", "4i", 0.2228, 0, 0.3226], ["Gd", "4i", 0.4757, 0, 0.6705], ["V", "2a", 0, 0, 0], ["O", "4i", 0.0503, 0, 0.2162], ["O", "4i", 0.318, 0, 0.5917], ["Se", "4i", 0.1161, 0, 0.6327], ["Se", "4i", 0.3812, 0, 0.9836]], "relaxed_in": "r²SCAN", "starting_structure": "a calculated one from the Open Quantum Materials Database"}, "ground_state": {"method": "r²SCAN", "program": "dft", "energy_above_hull_meV_per_atom": 0, "magnetic_order": "ferrimagnetic", "kind_of_order_is_decided_in_this_method": false}, "notes_on_the_results": {"notes": ["No hyperfine field is given, since in our tests at Eu and Gd its contact part was 3 to 8 times the whole measured field.", "The remaining notes are on the crystal's structure and ground state.", "The magnetic order is undecided, since the lowest states are too close to rank with confidence.", "Without a U, the gap in r²SCAN of a compound with moments on an open d shell can be several times too narrow."]}, "run_times": {"this_property": ["r²SCAN single point with electric field gradients (13 atoms, 144 k-points, spin-polarised): 58 s on 16 vCPUs (Intel Xeon)."]}}